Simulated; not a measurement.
{"formula": "CuTe", "space_group": "Pmmn", "property": "optical response and colour of a metal", "method": {"name": "r²SCAN+rVV10", "program": "dft", "known_error": "In our tests on 21 metals, its reflectance near 633 nm missed the measured one by 4 percentage points in the median, but by 19 to 28 in copper, TiN and AuAl₂, and in an earlier test by 38 in VN."}, "notes": ["The spectrum is that of independent particles, without local fields or spin–orbit coupling. The free electrons' damping isn't calculated, but taken as 0.1 eV. The transitions between bands are smeared by 0.1 eV, and their lifetimes, which would smooth peaks and dips, are left out.", "r²SCAN+rVV10 puts the filled d bands of Cu too high, so any transitions from them begin too low, in a true metal by some tenths of an eV. Local fields would change ε most for light polarised perpendicular to its layers.", "The lowest plasmon is taken as the first energy at which ε₁ rises through zero with an ε₂ under 2, or under 5 if that zero is sharp. The strongest peak of energy loss can lie far higher. Over 8 eV ε₁ often grazes zero, so the plasmon can be many eV wide, and another zero could have counted. Its energy hasn't been tested against measurement."], "values": {"unscreened_plasma_energy_of_free_electrons_eV": 5.34, "least_unscreened_plasma_energy_over_polarisations_eV": 1.21, "polarisation_of_plasmon_and_onset": "along a", "lowest_plasmon_eV": 16.56, "interband_onset_eV": null, "reflectance_percent": {"450 nm": 28, "550 nm": 37, "633 nm": 50, "650 nm": 51}, "permittivity_at_633_nm": {"ε1": -1.3, "ε2": 2.5}, "dip_in_reflectance": {"wavelength_nm": 480, "reflectance_percent": 25}, "interband_ε2": {"0.5 eV": 18, "0.75 eV": 16, "1 eV": 8.5, "1.25 eV": 6.0, "1.5 eV": 3.5, "2 eV": 1.9, "3 eV": 5.2, "5 eV": 9.5}, "plasmonic_quality_−ε1/ε2_at_633_nm": 0.51, "colour_CIELAB": {"L*": 68, "a*": 8, "b*": 14, "C*": 16}, "sunlight_absorbed_by_an_opaque_piece_percent": 48, "daylight_through_a_10_nm_film_percent": 65, "width_of_hyperbolic_range_eV": 1.37, "absorption_of_a_small_sphere_in_water_um2_per_um3": {"400 to 700 nm": 19, "700 to 1350 nm": 9.0}, "mean_interband_ε2_from_800_to_2500_nm": 10}, "structure": {"origin_choice": 2, "cell": {"a": 3.239, "b": 3.969, "c": 7.063}, "sites": [["Cu", "2a", 0.25, 0.25, 0.0349], ["Te", "2b", 0.25, 0.75, 0.2694]], "relaxed_in": "r²SCAN+rVV10", "starting_structure": "a measured one from the Crystallography Open Database"}, "ground_state": {"method": "r²SCAN+rVV10", "program": "dft", "energy_above_hull_meV_per_atom": 0, "magnetic_order": "none"}, "notes_on_the_results": {"notes": ["A reflectance is a flat surface's at normal incidence, and the colour is that of its mirror reflection in daylight. They and ε are means over polarisations. The film is free-standing, and the sunlight is AM1.5G. The sphere is far smaller than the wavelength, and a value for a range is a mean over photon energy. The dip is the lowest clear local minimum from 390 to 750 nm, and its place is only rough.", "The crystal is so anisotropic that the film is calculated from the whole tensor of ε, and not from its mean. The film's value is the daylight that passes through flat grains which are much wider than the wavelength, averaged over all their orientations, for unpolarised light that falls face on. A single crystal 10 nm thick would pass 53 to 77%, depending on its orientation. A film whose grains are far smaller than its thickness would pass 62%, by Bruggeman's effective medium. We haven't tested either model of the grains against a measured film, and grains of a size between them can give a value outside both.", "The free electrons' plasma energy is 5.34 eV (7.8 along a, 4.8 along b and 1.2 along c). The plasmon is given for light polarised along a, where the crystal conducts best. That polarisation's ε₁ first rises through zero at 2.58 eV, but with an ε₂ of 4.3 that is too damped to count as a plasmon. With such a loss a zero counts only if its width is under a fifth of its energy, and this one's is 1.11 eV. The lowest zero that is sharp, or has little loss, is the plasmon at 16.56 eV. By axis, the lowest plasmons are: none under 8 eV (a zero at 2.58 eV is too damped) along a, 2.09 eV along b and none under 8 eV (a zero at 0.27 eV is too damped) along c.", "Up to 8 eV, the mean ε₂ of the transitions between bands has a local peak of 13 at 4.4 eV. For light polarised along a, the ε₂ of the transitions between bands is already over 1 at 0.3 eV, the lowest energy that is looked at, so no onset is given. A clear window, in which it stays under 1 just above the plasmon, is looked for only where the plasmon lies under 5 eV.", "At 633 nm, by axis, ε is −12 + 3.7i along a, −1.4 + 2.2i along b and 9.3 + 1.7i along c. Depending on the polarisation, it reflects 85% along a, 39% along b and 26% along c, a contrast of 59 points.", "Between 0.5 and 5 eV, a small sphere of it in water absorbs with its most prominent peak at 2.36 eV, where its cross-section for each volume is 38 μm² per μm³ and ε is −3.7 + 2.4i for the polarisation that absorbs most. By 5 eV that cross-section has risen further, to 56. The sphere's plasmon needs ε₁ near −3.5 and a small ε₂.", "From 1.04 eV to 2.41 eV the crystal is hyperbolic: ε₁ is negative for one polarisation and positive for another, and in both larger in size than ε₂. The loss matters least at 1.60 eV, where ε is −21 + 5.8i along a, −4.3 + 3.6i along b and 8.2 + 2.3i along c. Its lower end is set by the positive ε₁, where ε is 6.3 + 6.5i along c. Its upper end is set by the negative ε₁, where ε is −2.4 + 2.6i along a. The next widest such range is from 0.35 to 0.73 eV."]}, "run_times": {"this_property": ["r²SCAN+rVV10 single point with independent-particle optics (4 atoms, 660 k-points, 27 empty bands): 8.4 min on 4 vCPUs (AMD EPYC)."]}}